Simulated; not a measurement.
{"formula": "MgAg7Zn5", "space_group": "Imm2", "property": "Bader charges", "method": {"name": "r²SCAN, with Bader's analysis of the density", "program": "our DFT code", "known_error": "In our tests on over 100 crystals, our DFT code's and VASP's mean charges of an element differed by 0.01 e in the median, and by about 0.3 e at most, in perchlorates, where our DFT code's match a calculation with all the electrons."}, "notes": ["Sites are numbered by element in the order of the structure's list, and are given only where an element's atoms differ by 0.05 e or more.", "A Bader charge is not an oxidation state: in a salt it's usually smaller, and in an alloy it also counts how the atoms share the space.", "Our own script averages the atoms' charges, and gives any maximum of the density on a bond between two like atoms of a non-metal or metalloid to those atoms.", "Electrons between the atoms, as in an electride, count as an atom's unless the density has a maximum there."], "structure": {"cell": {"a": 5.092, "b": 9.129, "c": 9.266}, "sites": [["Mg", "2a", 0, 0, 0], ["Ag", "2a", 0, 0, 0.3485], ["Ag", "2a", 0, 0, 0.6501], ["Ag", "2b", 0, 0.5, 0.7145], ["Ag", "4d", 0, 0.3019, 0.4884], ["Ag", "4d", 0, 0.3454, 0.9937], ["Zn", "2b", 0, 0.5, 0.2685], ["Zn", "8e", 0.2497, 0.252, 0.2413]], "relaxed_in": "r²SCAN", "starting_structure": "a calculated one from the Alexandria database"}, "values": {"mean_charges_e": {"Mg": 1.57, "Ag": -0.32, "Zn": 0.13}, "charges_of_unlike_sites_e": {"Ag1": -0.18, "Ag2": -0.31, "Ag3": -0.37, "Ag4": -0.44, "Ag5": -0.25, "Zn1": 0.07, "Zn2": 0.15}, "mean_basin_volumes_Å3": {"Mg": 7.7, "Ag": 19.7, "Zn": 14.0}}, "ground_state": {"method": "r²SCAN", "program": "our DFT code", "energy_above_hull_meV_per_atom": 27, "magnetic_order": "none"}, "run_times": {"this_property": ["Our DFT code, r²SCAN single point with Bader charges (13 atoms, 500 k-points): 28 s on 16 vCPUs (AMD EPYC)."]}}